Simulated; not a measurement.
{"formula": "KSb2F7", "space_group": "P2_1/c", "property": "band gap", "method": {"name": "HSE06, without phonons or spin–orbit coupling, but for the values that name the coupling", "program": "dft"}, "notes": ["The change that spin–orbit coupling makes to the gap is from HSE06 made self-consistent with it.", "Coordinates of k are in the reciprocal axes of the conventional cell."], "structure": {"cell": {"a": 10.189, "b": 7.578, "c": 8.396, "beta": 101.26}, "sites": [["K", "4e", 0.0724, 0.1623, 0.3299], ["Sb", "4e", 0.253, 0.6828, 0.485], ["Sb", "4e", 0.4047, 0.1736, 0.657], ["F", "4e", 0.0928, 0.6629, 0.9573], ["F", "4e", 0.1251, 0.5087, 0.3756], ["F", "4e", 0.1997, 0.6139, 0.6867], ["F", "4e", 0.2146, 0.2091, 0.6333], ["F", "4e", 0.3446, 0.5834, 0.1887], ["F", "4e", 0.3778, 0.0986, 0.429], ["F", "4e", 0.385, 0.0796, 0.0453]], "relaxed_in": "r²SCAN+rVV10", "starting_structure": "a measured one from the Crystallography Open Database"}, "values": {"band_gap_eV": 5.49, "gap_type": "indirect, but nearly direct", "valence_top_at": "zone-boundary point k = (0.5, 0, 0)", "conduction_bottom_at": "Γ", "least_direct_gap_eV": 5.5, "least_direct_gap_at": "Γ", "band_gap_with_spin_orbit_eV": 5.46, "least_direct_gap_with_spin_orbit_eV": 5.47}, "ground_state": {"method": "r²SCAN+rVV10", "program": "dft", "energy_above_hull_meV_per_atom": 0, "band_gap_eV": 4.64, "band_gap_with_spin_orbit_eV": 4.61, "magnetic_order": "none"}, "notes_on_the_results": {"notes": ["The remaining notes are on the crystal's structure and ground state.", "Its volume ends 6% smaller than in the measured structure from which it began. The calculation leaves out thermal and zero-point expansion."], "on_the_method": {"known_error": "In our tests on ten ionic halides to which it gave 4 to 6 eV, HSE06 was 1.1 to 2.6 eV narrower than the measured band gap."}}, "run_times": {"this_property": ["HSE06 single point with band energies, 2 runs (40 atoms): 30 s (8 k-points, bands at 1 k-point) and 43 s (12 k-points, bands at 7 k-points) on 16 vCPUs (AMD EPYC).", "HSE06+SOC single point with band energies (40 atoms, 8 k-points, bands at 1 k-point): 1.7 min on 32 vCPUs (AMD EPYC).", "Together these used 75 vCPU-minutes."]}}